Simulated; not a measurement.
{"film": "amorphous In–Ga–Zn oxide (In:Ga:Zn = 1:1:4)", "defect": "one H in an oxygen vacancy", "method": "Plane-wave PAW DFT in VASP 6.6.1, with the potentials In_d, Ga_d_GW, Zn, O and H, at 450 eV, in a periodic amorphous cell of about 72 metal atoms, made self-consistent at the one k-point (¼, ¼, ¼). Each run begins with a rough one in PBEsol, which in a charged cell gives a BRMIX warning, as it starts from neutral atoms. Every run is a single point at a structure that r²SCAN relaxed in our DFT code, in a cell that a learned potential had quenched. A defect's structure is a minimum from a search about one site. It needn't be the lowest there, nor its charge the stable one. The cell has one defect for about 100 O, and a uniform background cancels any charge. Its O are matched to the perfect film's by the least movement, which also names any vacant site, and a distance from the defect is from the nearest of that site and its H. r²SCAN and LAK are meta-GGAs, and HSE06 is a screened hybrid. A shift is a core electron's binding energy, as XPS sees it, less its element's mean in the perfect cell. An initial-state shift has no hole, and is that of the depth of r²SCAN's 1s level, for the metals too. A shift with the hole comes from the cost in total energy of taking an electron from one atom's O 1s, In 3d, Ga 2p or Zn 2p shell and out of the cell, while the valence electrons relax, without spin, and the atoms and the other core electrons are held. That cost less the 1s level's depth is set against its mean over eight O, or two atoms of that metal, drawn at random from the perfect cell, and the difference is added to the initial-state shift. A defect's cell is aligned with the perfect one on the levels of the half of the atoms that lie furthest from the defect. The atoms described are any hydroxyl's O, the nearest metal to any H on metal and, where electrons are trapped, the nearby metal or pair of metals whose spheres gain most s electrons in r²SCAN. Beside an H, those must also match the metals that hold the electrons in our DFT code. If that leaves no O or no metal, the most changed one is added, which is that within 4 Å whose 1s level the defect moves most, up or down. In, Ga and Zn count as bonded to O within 2.65, 2.35 and 2.5 Å, and to H within 2.45, 2.2 and 2.25, and H to O within 1.3.", "film's_making": "The film is modelled by 6 cubic, periodic and stoichiometric cells of 156 atoms, with no surface and no hydrogen of their own. A learned potential cooled each from a melt, at 10 K/ps from 1,900 to 700 K, at no pressure. 2 more of this film's cells were dropped for beginning to crystallise. r²SCAN relaxed the cells to zero pressure, though a cube keeps a shear stress of about 1 GPa, and aged them: it put a vacancy (neutral, and +2) or a proton at each O, or a hydride beside each metal atom, relaxed, undid that and relaxed again, and kept any form that was over 0.04 eV lower with no O–O or metal–metal bond. A wider search can still find lower ones. A sputtered or ALD film isn't made so, and its structure may differ.", "known_errors": "An initial-state shift can have the wrong sign beside a defect: in our first 450 or so defects, r²SCAN's hole added 0.4 to 1.0 eV at a hydroxyl, and took 0.3 to 1.0 eV from a metal with trapped electrons, 0.2 ± 0.1 from a hydride's metal and 0.1 ± 0.2 from an O beside a vacancy. Beside a charged defect that was alone, with no free carriers, the shifts would be roughly 0.2 eV higher for each positive charge and lower for each negative one, which can be 100% of them, and that isn't added. The few drawn atoms leave the zero of the shifts with a hole unsure by about 0.04 eV, or 8% of a shift of 0.5 eV. In five defects' cells, a cutoff of 600 eV or four k-points moved r²SCAN's shifts by at most 0.01 eV, or 2% of their mean size. Between gases, such shifts were within about 5% of those of PySCF with all electrons, though each metal had only two or three gases. No larger cell was tried, and no second code has repeated a film.", "lab_check": "Against hydroxyls' measured O 1s shifts in eight crystalline hydroxides and oxyhydroxides, r²SCAN's were 14% (0.16 eV) off on average, mostly too small, which passes our bar of 25%. LAK's and HSE06's were 12% off. In amorphous InGaZnO₄, ZnGa₂O₄ and ZnAl₂O₄, seven separations of O 1s from a metal's line, less the same in that metal's own oxide, were 92% (0.23 eV) off in r²SCAN, which misses that bar, though the sources themselves scatter by 0.1 to 0.3 eV. The shifts of metal–metal bonds in GaSe and InSe had the right sign and were 33% too small, but are too few for a test. No shift at a vacancy or a hydride was checked.", "series": "XPS shifts: single H atoms in oxygen vacancies in amorphous In–Ga–Zn oxide (In:Ga:Zn = 1:1:4)", "cell": {"name": "cell 2, site 146", "atoms_with_no_defect": "In12 Ga12 Zn48 O84", "side_Å": 12.43, "film's_density_g/cm³": 5.7}, "charge": "+1", "hydrogen_is": "H on metal", "metals_about_the_vacant_site_in_the_perfect_film": "InGaZn", "atoms_within_4_Å_of_the_defect_or_described_below,_by_their_numbers_in_this_cell,_xyz_in_Å": "the vacant site: -0.01 0.09 0.88; H 155: 0.00 0.00 0.00; In 5: 1.35 -0.99 0.65; Zn 33: 0.47 1.64 -0.96; O 128: 1.17 0.25 2.55; Ga 20: -0.20 1.26 3.15; O 130: -1.53 1.91 -0.87; O 122: 1.71 0.53 -1.98; O 136: -0.99 2.53 2.06; O 115: 1.13 -2.55 -0.88; Zn 49: -0.81 -2.64 -1.02; O 135: -3.03 -0.06 1.07; O 141: 1.42 2.80 0.36; In 11: -2.35 0.40 -2.05; O 109: -1.43 -2.73 1.10; In 9: -2.35 -1.36 2.49; O 123: 1.50 -2.37 2.25; O 99: -1.69 -1.54 -2.37; O 117: 3.26 -0.05 0.48; Zn 24: 2.89 1.75 1.21; O 127: -1.73 0.46 3.81; In 10: -2.94 2.02 1.11; Zn 54: 1.13 -1.35 3.89; Ga 16: 0.13 3.76 1.29; Ga 18: 0.95 0.34 -3.63; O 72: -0.96 -2.01 3.91; Zn 61: 3.51 -0.15 -1.53; Zn 37: 0.01 -3.67 2.07; O 145: -0.75 1.18 -3.72", "atoms": [{"line": "O 1s of atom 136", "is": "the most changed O within 4 Å", "neighbours_(and_how_many_O_each_metal_has)": "Ga at 1.83 Å (4 O), Ga at 1.85 Å (4 O), In at 2.23 Å (6 O)", "from_the_defect_Å": 2.88, "in_the_perfect_film": "Ga at 1.82 Å (4 O), Ga at 1.87 Å (4 O), In at 2.25 Å (6 O)", "moved_from_there_Å": 0.06, "initial-state_shift_in_r²SCAN_eV": 0.56, "of_which_the_change_from_the_perfect_film_eV": 0.3, "shift_with_the_hole_eV": {"r²SCAN": 0.76, "LAK": 0.83, "HSE06": 0.81}}, {"line": "In 3d of atom 5", "is": "the nearest metal to an H on metal", "neighbours": "O at 2.11, 2.14, 2.20 and 2.28 Å; H at 1.80 Å; nearest metal Zn at 3.19 Å", "from_the_defect_Å": 1.76, "in_the_perfect_film": "O at 2.09, 2.13, 2.17, 2.17, 2.35 and 2.41 Å; nearest metal Zn at 2.96 Å", "moved_from_there_Å": 0.36, "initial-state_shift_in_r²SCAN_eV": 0.32, "of_which_the_change_from_the_perfect_film_eV": 0.3, "shift_with_the_hole_eV": {"r²SCAN": 0.17, "LAK": 0.19, "HSE06": 0.15}}], "other_atoms_within_4_Å": {"columns": "the atom (and its neighbours), its distance from the defect in Å, its initial-state shift in r²SCAN, and the change in that from the perfect film, in eV", "rows": ["Zn 33 (4 O and 1 H, was 5 O) 1.95 0.37 0.47", "O 128 (InGaZn, was Ga2Zn) 2.05 -0.28 -0.13", "Ga 20 (4 O) 2.56 0.16 0.22", "O 130 (In2Zn2) 2.60 0.34 0.22", "O 122 (GaZn2, was InGaZn2) 2.67 -0.22 -0.20", "O 115 (InZn3) 2.93 -0.06 -0.06", "Zn 49 (4 O) 2.95 0.13 -0.04", "O 135 (In2Zn) 3.03 -0.26 0.22", "O 141 (GaZn3) 3.11 0.76 0.12", "In 11 (5 O) 3.14 0.48 0.12", "O 109 (InZn3) 3.17 0.24 0.00", "In 9 (5 O) 3.19 0.18 0.10", "O 123 (InGaZn2) 3.20 0.13 0.15", "O 99 (InZn2, was In2Zn2) 3.30 0.12 0.03", "O 117 (InZn3) 3.30 0.49 0.17", "Zn 24 (4 O) 3.35 0.33 -0.04", "O 127 (InGaZn2) 3.41 0.24 0.16", "In 10 (6 O) 3.52 0.05 0.17", "Zn 54 (5 O) 3.52 -0.02 0.07", "Ga 16 (4 O) 3.70 0.38 -0.02", "Ga 18 (4 O) 3.76 0.05 0.25", "O 72 (InZn3) 3.81 -0.20 -0.04", "Zn 61 (4 O) 3.84 -0.13 -0.24", "Zn 37 (4 O) 3.95 -0.38 -0.05", "O 145 (InGa2Zn) 3.97 0.96 0.20"]}, "initial-state_shifts_in_r²SCAN_of_the_cell's_83_O": {"mean_change_from_the_perfect_film_of_the_14_within_4_Å_eV": 0.08, "greatest_eV": {"here": 1.17, "at_the_same_sites_in_the_perfect_film": 1.3}, "number_over_+0.8_eV": {"here": 6, "at_the_same_sites_in_the_perfect_film": 3}}, "rough_addition_to_the_shifts_beside_the_defect_if_it_were_alone,_with_no_background_or_free_carriers,_as_a_point_charge_in_the_film's_calculated_static_permittivity_eV": 0.22, "mean_seconds_for_one_hole_on_16_vCPUs,_with_the_last_two_starting_from_r²SCAN's_orbitals": {"the start in PBEsol": 222, "r²SCAN": 348, "LAK": 387, "HSE06": 2054}, "run_times": ["r²SCAN ground state, with core levels and field gradients, in VASP, 2 runs (156 atoms): 422 to 633 s each on 16 vCPUs (AMD EPYC, Intel Xeon).", "single points with a core hole in r²SCAN, then LAK, then HSE06, in VASP, 2 runs (156 atoms): 2,673 to 3,352 s each on 16 vCPUs (AMD EPYC).", "LAK ground state, with core levels and field gradients, in VASP (156 atoms): 489 s on 16 vCPUs (Intel Xeon).", "HSE06 ground state, with core levels and field gradients, in VASP (156 atoms): 2,958 s on 16 vCPUs (AMD EPYC)."]}